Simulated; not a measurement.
{"material": "amorphous SiO₂/largely crystalline HfO₂ with an oxide layer of 50% Dy and 50% Lu", "family": "dipole layers between amorphous silica and largely crystalline hafnia", "design": {"dopant": "Lu", "codopant": "Dy", "share": 50}, "added_cations_1e14_per_cm2": {"Dy": 3.63, "Lu": 3.63}, "method": "Learned potentials made this structure. NEP89 quenched the two films, and PET-MAD relaxed them, and then, with every mass set to 25 u, melted the middle of the stack at 5000 K, held it at 3200 K for 4.5 ps, cooled it to 1400 K in 9 ps and then to 100 K, and relaxed it. r²SCAN in our DFT code at 500 eV (PAW, Γ point, dipole correction) then relaxed it for up to 12 steps, towards 0.12 eV/Å. Atoms tagged 0 stayed where the potentials put them, and those tagged 2 moved as one body. The undoped stacks' and crystalline oxides' values were calculated beforehand in our DFT code, with the same PAW files. A threshold shift is the vacuum step of a blank, which is the same stack with a layer of HfO₂, less this stack's. The learned potential is poor for open 4f shells, so it melted Y in place of Dy, and only the DFT relaxation tells the two apart. There Dy is trivalent, with its 4f electrons held in the core, so their levels are left out of the gap.", "check_against_measurements": "This method missed its check: for six elements, differences between mean shifts were 0.32 V off, where 0.25 was allowed and predicting no change gives 0.44. That supports a large change's direction, and not its size. The other quantities are unchecked. Measured with Dy alone, in other stacks: about −0.25 V from a 1 nm cap, of which an unknown share reached the interface (Van Elshocht et al., Journal of Vacuum Science and Technology B 27, 209, 2009). No measured shift was compared for Lu.", "limits": "There is no silicon channel, gate metal or fixed charge, and the layer was put at the interface by hand. The potentials have no explicit long-range electrostatics. PET-MAD's energies favour large dipoles more than r²SCAN's do, so it probably exaggerates differences between layers. The slab's free faces can set its gap. The melt's height is fixed by an assumed volume for each oxide, which the added thickness mostly repeats.", "note": "This is one small glass. Its step scatters from glass to glass by 0.6 to 1.2 V, depending on the layer, so only the mean of many is a prediction. A state's shares are as our DFT code divides it among the atoms, and another division would give other shares.", "caution": "Some of these results are doubtful; see the notes after them.", "zero_of_the_shifts": "The blank only adds HfO₂ to HfO₂, which should shift nothing, yet its vacuum step lies 0.26 ± 0.05 V from that of the stack with no layer, for an unknown cause. So the zero of these shifts is unsure by about that much, and those from the blank were mostly more negative than the measured ones.", "threshold_shift_of_all_cells_V": {"mean": -0.386, "standard_error": 0.072, "cells": 128, "mean_from_the_stack_with_no_layer": -0.121}, "r2SCAN": {"vacuum_step_hafnia_less_silica_eV": -1.148, "slab_gap_eV": 4.274, "highest_filled_state_shares": {"Si": 0.01, "O": 0.93, "Hf": 0.02, "Dy": 0.01, "Lu": 0.04}, "lowest_empty_state_shares": {"Si": 0.0, "O": 0.39, "Hf": 0.61, "Dy": 0.0, "Lu": 0.0}, "threshold_shift_V": -0.63, "largest_force_left_eV_per_angstrom": 0.077, "dopants": {"Dy": {"effective_coordination_number": 5.92, "oxygen_bond_angstrom": 2.283, "share_of_its_oxygens_on_Si": 0.36, "share_of_its_oxygens_on_Hf": 0.8}, "Lu": {"effective_coordination_number": 4.44, "oxygen_bond_angstrom": 2.152, "share_of_its_oxygens_on_Si": 0.69, "share_of_its_oxygens_on_Hf": 0.31}}, "Si_O_Si_bridges": 40, "oxygens_on_one_Si": 16, "O_O_bonds": 0}, "structure_from_the_learned_potentials": {"cell_angstrom": [10.5, 10.5, 29.0], "elements": "Si O O Si O O O O O O O O O O Si O O O O Si O Si O Si O O O Si O O Si O Si Si O O O O O Si O O Si Si Si Si Si O O O O O O Si Si O O O Si Si Si Si O O O O O O Si Si O O O O O Hf O O Hf Hf O O O Hf Hf O Hf O Hf O O Hf O O O O O O O O O O Hf Hf O Hf O Hf Hf Hf O O Hf O O O O O O O O Hf O O O O O O Hf O O Hf O Hf Hf O Hf O Hf Hf Hf O O O O Dy Dy Dy Lu O O O O O O O O Dy O O O Lu Lu Lu", "tags": "01100000110010110111111101010010011001101110101111100110110000110000011012222112121222122211122222122121112111112111221112112121122211112221212211111111111111111111", "positions_angstrom": [[5.218, 5.362, 8.067], [1.203, 6.286, 11.827], [8.14, 3.86, 9.385], [4.324, 3.213, 6.178], [1.137, 1.319, 5.994], [6.629, 0.207, 6.196], [0.399, 10.289, 8.148], [4.559, 6.758, 7.508], [2.17, 4.584, 9.823], [0.811, 6.793, 18.714], [2.836, 3.386, 5.536], [2.194, 7.564, 6.724], [0.68, 8.151, 10.146], [7.838, 1.337, 8.314], [2.158, 2.971, 9.421], [10.091, 5.587, 10.055], [4.456, 1.588, 6.307], [8.846, 9.092, 9.558], [3.876, 9.95, 15.392], [8.813, 0.568, 16.172], [5.338, 5.173, 9.692], [4.919, 1.269, 9.572], [10.025, 8.889, 13.737], [6.095, 4.487, 13.637], [0.028, 6.51, 5.575], [7.398, 7.039, 16.421], [10.154, 7.907, 7.729], [10.439, 6.895, 10.943], [5.563, 3.87, 5.302], [4.366, 4.037, 7.601], [10.375, 1.994, 11.516], [4.326, 9.26, 6.355], [7.028, 4.199, 6.004], [8.831, 5.297, 9.065], [8.995, 7.411, 11.503], [3.38, 8.829, 8.72], [7.637, 2.713, 6.212], [6.443, 8.315, 10.639], [4.534, 0.366, 10.847], [1.472, 2.885, 6.272], [6.013, 5.495, 12.266], [5.84, 0.096, 13.796], [4.913, 9.35, 14.172], [0.607, 7.782, 6.406], [2.423, 5.538, 11.088], [0.201, 0.11, 6.527], [7.934, 7.906, 10.272], [7.851, 6.573, 9.296], [10.231, 3.192, 12.554], [7.546, 4.225, 14.158], [3.892, 9.035, 12.914], [1.792, 2.91, 7.864], [9.182, 0.542, 6.215], [4.84, 5.454, 11.2], [7.84, 2.279, 9.629], [9.522, 5.233, 7.625], [6.248, 2.121, 10.057], [3.646, 2.299, 9.526], [10.381, 8.952, 8.961], [7.81, 1.194, 6.712], [5.103, 0.162, 6.748], [3.623, 8.076, 7.294], [1.096, 2.245, 10.416], [8.961, 1.76, 10.679], [5.194, 0.178, 8.356], [0.514, 9.245, 5.691], [6.644, 5.122, 7.299], [0.252, 3.848, 5.799], [9.777, 5.136, 6.038], [0.043, 10.391, 13.82], [0.198, 0.612, 12.361], [8.309, 4.967, 5.316], [0.372, 4.701, 20.138], [5.622, 8.501, 21.873], [5.623, 5.782, 21.689], [2.125, 7.037, 23.271], [2.124, 5.783, 21.689], [0.32, 9.752, 19.986], [9.325, 5.825, 19.429], [5.62, 1.781, 23.262], [7.413, 10.008, 19.942], [3.87, 0.488, 23.627], [2.402, 1.544, 17.603], [7.371, 9.619, 22.159], [0.372, 4.374, 22.177], [2.119, 3.256, 21.88], [3.998, 8.645, 18.434], [7.368, 2.929, 23.696], [9.119, 1.781, 23.265], [9.121, 3.26, 21.884], [3.63, 7.01, 19.615], [3.76, 3.118, 18.028], [7.668, 2.062, 19.47], [7.371, 8.183, 23.693], [2.115, 0.533, 21.676], [9.126, 5.788, 21.695], [9.118, 0.534, 21.676], [2.124, 8.503, 21.873], [3.82, 2.852, 16.006], [0.369, 2.928, 23.698], [5.62, 0.53, 21.675], [3.731, 7.547, 16.717], [3.871, 4.371, 22.169], [2.097, 0.669, 19.473], [0.954, 3.542, 15.476], [5.435, 5.843, 19.528], [3.873, 8.185, 23.692], [2.143, 5.576, 19.575], [2.757, 1.096, 15.625], [5.487, 6.599, 16.212], [5.123, 5.219, 14.756], [3.929, 4.47, 19.962], [5.622, 7.035, 23.272], [8.972, 7.742, 18.864], [0.246, 7.863, 16.306], [5.401, 4.937, 17.694], [7.368, 0.487, 23.632], [3.875, 5.74, 23.644], [3.798, 9.83, 20.081], [2.253, 4.589, 17.833], [5.564, 8.003, 14.739], [3.872, 9.62, 22.155], [7.381, 5.034, 19.779], [1.366, 10.306, 14.793], [7.373, 5.74, 23.649], [9.754, 5.582, 15.011], [9.123, 8.506, 21.881], [2.11, 9.455, 18.025], [9.253, 0.878, 19.647], [5.622, 3.256, 21.877], [0.38, 5.741, 23.652], [2.118, 1.781, 23.264], [9.51, 0.008, 17.677], [5.724, 0.92, 19.52], [0.231, 8.639, 18.213], [5.78, 7.465, 18.407], [0.373, 9.622, 22.157], [0.367, 0.487, 23.632], [9.125, 7.038, 23.277], [0.689, 5.269, 16.376], [7.371, 4.374, 22.174], [5.445, 10.063, 18.056], [3.869, 2.929, 23.693], [0.376, 8.184, 23.691], [5.614, 2.325, 18.063], [7.354, 8.879, 17.885], [3.087, 4.056, 14.38], [2.228, 8.174, 15.188], [4.379, 8.77, 10.622], [8.03, 9.685, 15.901], [5.25, 3.196, 13.211], [2.85, 1.882, 13.786], [3.678, 6.65, 10.862], [3.777, 1.833, 19.695], [8.295, 2.068, 16.464], [3.509, 4.636, 11.968], [9.404, 4.823, 17.739], [7.403, 3.542, 17.831], [0.451, 1.822, 19.63], [9.638, 0.934, 14.766], [2.123, 5.986, 15.114], [9.466, 3.436, 14.47], [4.59, 1.319, 12.754], [8.965, 7.578, 15.04]]}, "structure_after_r2SCAN": {"cell_angstrom": [10.5, 10.5, 29.0], "elements": "Si O O Si O O O O O O O O O O Si O O O O Si O Si O Si O O O Si O O Si O Si Si O O O O O Si O O Si Si Si Si Si O O O O O O Si Si O O O Si Si Si Si O O O O O O Si Si O O O O O Hf O O Hf Hf O O O Hf Hf O Hf O Hf O O Hf O O O O O O O O O O Hf Hf O Hf O Hf Hf Hf O O Hf O O O O O O O O Hf O O O O O O Hf O O Hf O Hf Hf O Hf O Hf Hf Hf O O O O Dy Dy Dy Lu O O O O O O O O Dy O O O Lu Lu Lu", "tags": "01100000110010110111111101010010011001101110101111100110110000110000011012222112121222122211122222122121112111112111221112112121122211112221212211111111111111111111", "positions_angstrom": [[5.218, 5.362, 8.067], [1.322, 6.278, 11.781], [8.161, 3.832, 9.407], [4.324, 3.213, 6.178], [1.137, 1.319, 5.994], [6.629, 0.207, 6.196], [0.399, 10.289, 8.148], [4.559, 6.758, 7.508], [2.297, 4.603, 9.808], [1.391, 6.804, 18.263], [2.836, 3.386, 5.536], [2.194, 7.564, 6.724], [0.714, 8.133, 10.109], [7.838, 1.337, 8.314], [2.244, 3.01, 9.38], [10.151, 5.552, 10.061], [4.456, 1.588, 6.307], [8.868, 9.087, 9.584], [4.485, 10.031, 15.111], [9.304, 0.645, 15.891], [5.42, 5.148, 9.661], [4.912, 1.244, 9.561], [10.635, 8.865, 13.457], [6.547, 4.765, 13.435], [0.028, 6.51, 5.575], [8.004, 7.085, 16.22], [10.154, 7.907, 7.729], [10.526, 6.872, 10.928], [5.563, 3.87, 5.302], [4.366, 4.037, 7.601], [10.495, 1.976, 11.394], [4.326, 9.26, 6.355], [7.028, 4.199, 6.004], [8.874, 5.269, 9.088], [9.081, 7.383, 11.528], [3.38, 8.829, 8.72], [7.637, 2.713, 6.212], [6.499, 8.314, 10.626], [4.458, 0.374, 10.83], [1.472, 2.885, 6.272], [6.24, 5.782, 12.114], [6.26, -0.054, 13.203], [5.409, 9.289, 13.894], [0.607, 7.782, 6.406], [2.566, 5.555, 11.063], [0.201, 0.11, 6.527], [7.995, 7.883, 10.305], [7.907, 6.549, 9.337], [10.367, 3.169, 12.428], [8.023, 4.67, 13.964], [4.186, 8.664, 12.942], [1.792, 2.91, 7.864], [9.182, 0.542, 6.215], [5.001, 5.55, 11.154], [7.883, 2.245, 9.648], [9.522, 5.233, 7.625], [6.29, 2.012, 10.156], [3.73, 2.346, 9.471], [10.381, 8.952, 8.961], [7.81, 1.194, 6.712], [5.103, 0.162, 6.748], [3.623, 8.076, 7.294], [1.149, 2.28, 10.283], [9.028, 1.709, 10.655], [5.194, 0.178, 8.356], [0.514, 9.245, 5.691], [6.644, 5.122, 7.299], [0.252, 3.848, 5.799], [9.777, 5.136, 6.038], [0.55, 10.397, 13.568], [0.505, 0.596, 12.105], [8.309, 4.967, 5.316], [0.949, 4.799, 19.812], [6.201, 8.585, 21.548], [6.202, 5.866, 21.364], [2.704, 7.12, 22.945], [2.703, 5.867, 21.364], [0.897, 9.822, 19.66], [9.882, 5.892, 19.117], [6.199, 1.865, 22.937], [7.977, 10.075, 19.633], [4.449, 0.572, 23.302], [2.952, 1.604, 17.3], [7.95, 9.703, 21.834], [0.951, 4.458, 21.851], [2.698, 3.34, 21.555], [4.55, 8.72, 18.099], [7.948, 3.012, 23.371], [9.698, 1.865, 22.94], [9.701, 3.343, 21.558], [4.18, 7.084, 19.278], [4.33, 3.163, 17.738], [8.248, 2.135, 19.159], [7.95, 8.267, 23.368], [2.694, 0.617, 21.35], [9.705, 5.871, 21.37], [9.698, 0.618, 21.351], [2.703, 8.587, 21.547], [4.426, 2.862, 15.733], [0.949, 3.012, 23.373], [6.199, 0.614, 21.35], [4.302, 7.643, 16.368], [4.451, 4.455, 21.844], [2.642, 0.733, 19.152], [1.46, 3.641, 15.234], [5.99, 5.92, 19.226], [4.452, 8.269, 23.366], [2.718, 5.647, 19.238], [3.33, 1.139, 15.33], [6.068, 6.7, 15.979], [5.518, 5.345, 14.58], [4.496, 4.546, 19.65], [6.202, 7.119, 22.946], [9.568, 7.817, 18.611], [0.701, 7.971, 15.989], [5.984, 4.993, 17.417], [7.948, 0.57, 23.306], [4.454, 5.824, 23.319], [4.396, 9.909, 19.752], [2.86, 4.657, 17.503], [6.277, 8.085, 14.504], [4.452, 9.703, 21.83], [7.948, 5.101, 19.479], [1.938, 10.387, 14.444], [7.952, 5.824, 23.324], [10.311, 5.665, 14.758], [9.702, 8.59, 21.556], [2.663, 9.52, 17.708], [9.815, 0.939, 19.331], [6.201, 3.339, 21.552], [0.959, 5.824, 23.327], [2.698, 1.865, 22.938], [10.02, 0.073, 17.358], [6.263, 0.95, 19.203], [0.793, 8.683, 17.869], [6.333, 7.54, 18.108], [0.953, 9.705, 21.832], [0.946, 0.57, 23.307], [9.704, 7.122, 22.952], [1.223, 5.396, 16.148], [7.951, 4.457, 21.849], [6.014, 10.113, 17.734], [4.449, 3.013, 23.368], [0.956, 8.268, 23.366], [6.178, 2.362, 17.77], [7.936, 8.939, 17.592], [3.558, 4.139, 14.238], [2.761, 8.239, 14.803], [4.449, 8.782, 10.611], [8.428, 9.83, 15.615], [5.863, 3.411, 12.955], [3.468, 1.972, 13.52], [3.783, 6.678, 10.78], [4.327, 1.9, 19.397], [8.826, 2.187, 16.116], [3.72, 4.693, 11.928], [9.928, 4.873, 17.438], [7.932, 3.621, 17.575], [1.006, 1.89, 19.31], [10.18, 0.926, 14.533], [2.609, 6.078, 14.861], [9.87, 3.564, 14.38], [5.233, 1.537, 12.47], [9.424, 7.576, 14.691]]}, "notes_on_the_results": {"known_limit": "Where our DFT code holds a lanthanide's 4f shell in the core, it uses pslibrary's PAW files with an added f projector. That projector was set by agreement with VASP, so a repeat in VASP isn't wholly independent. "}, "run_times": ["melt and quench of 2 cells with the learned potential PET-MAD, 64 runs (164 atoms): 3,044 to 5,144 s each on 4 vCPUs (AMD EPYC).", "r²SCAN relaxation in our DFT code, 128 runs (164 atoms): 127 to 1,263 s each on 16 vCPUs (AMD EPYC, Intel Xeon).", "HSE06 single point in our DFT code, 4 runs (164 atoms): 567 to 900 s each on 16 vCPUs (AMD EPYC)."]}